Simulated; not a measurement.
{"formula": "C14H14Cl2CoN4", "space_group": "P2_1", "property": "band gap", "method": {"name": "HSE06, without phonons or spin–orbit coupling", "program": "dft", "known_error": "In our tests on 44 magnetic insulators of 3d metals, HSE06 missed the measured gap, mostly an edge of absorption, by 0.7 eV on average, and was usually too wide."}, "notes": ["The least direct gap is taken within one spin.", "HSE06's band edges were sought on its k-mesh, at points where the ground state's bands lie at or near their edges, and where its own levels pointed to a narrower gap. So a place that symmetry doesn't fix is usually taken from those bands, and is only rough.", "Excitations within a partly filled d shell can absorb light far below this gap.", "Coordinates of k are in the reciprocal axes of the conventional cell.", "The remaining notes are on the crystal's structure and ground state.", "r²SCAN+rVV10 can choose the wrong magnetic order, or give one to a crystal that really has none."], "caution": "The crystal's structure or ground state is in some doubt; see the notes after the results.", "structure": {"cell": {"a": 7.492, "b": 10.869, "c": 8.911, "beta": 96.43}, "sites": [["Co", "2a", 0.1891, -0.001, 0.2993], ["C", "2a", 0.0558, 0.281, 0.7535], ["C", "2a", 0.1438, 0.4798, 0.231], ["C", "2a", 0.1454, 0.5552, 0.964], ["C", "2a", 0.1958, 0.4912, 0.3849], ["C", "2a", 0.1999, 0.2376, 0.8518], ["C", "2a", 0.2094, 0.5614, 0.1297], ["C", "2a", 0.2484, 0.3352, 0.9471], ["C", "2a", 0.2566, 0.9608, 0.6284], ["C", "2a", 0.3112, 0.5847, 0.4392], ["C", "2a", 0.3265, 0.6548, 0.1847], ["C", "2a", 0.3559, 0.8958, 0.7439], ["C", "2a", 0.3764, 0.6676, 0.3392], ["C", "2a", 0.4626, 0.8172, 0.6705], ["C", "2a", 0.4983, 0.7708, 0.3997], ["N", "2a", 0.0172, 0.3974, 0.7875], ["N", "2a", 0.1368, 0.4293, 0.9069], ["N", "2a", 0.2975, 0.924, 0.493], ["N", "2a", 0.4253, 0.8364, 0.5213], ["H", "2a", 0.0223, 0.7353, 0.3394], ["H", "2a", 0.0093, 0.5928, 0.9423], ["H", "2a", 0.053, 0.4063, 0.1907], ["H", "2a", 0.145, 0.4264, 0.4624], ["H", "2a", 0.1584, 0.0326, 0.6335], ["H", "2a", 0.2319, 0.6093, 0.8981], ["H", "2a", 0.2613, 0.1479, 0.8562], ["H", "2a", 0.3489, 0.5937, 0.5599], ["H", "2a", 0.3522, 0.9069, 0.8638], ["H", "2a", 0.3526, 0.3447, 0.0397], ["H", "2a", 0.3764, 0.7199, 0.1067], ["H", "2a", 0.3706, 0.2359, 0.5523], ["H", "2a", 0.4373, 0.2501, 0.2882], ["H", "2a", 0.4809, 0.3371, 0.6885], ["Cl", "2a", 0.0796, 0.1785, 0.3686], ["Cl", "2a", 0.3936, 0.024, 0.137]], "relaxed_in": "r²SCAN+rVV10", "starting_structure": "a measured one from the Crystallography Open Database"}, "values": {"band_gap_eV": 4.38, "gap_type": "indirect", "valence_top_at": "zone-boundary point k = (0.5, 0, −0.5)", "conduction_bottom_at": "zone-boundary point k = (0, 0, 0.5)", "least_direct_gap_eV": 4.42, "least_direct_gap_at": "near k = (0.33, 0, −0.33)"}, "ground_state": {"method": "r²SCAN+rVV10", "program": "dft", "energy_above_hull_meV_per_atom": 234, "band_gap_eV": 2.08, "magnetic_order": "ferromagnetic", "kind_of_order_is_decided_in_this_method": false}, "notes_on_the_results": {"notes": ["Both edges belong to the minority spin.", "The remaining notes are on the crystal's structure and ground state.", "The magnetic order is undecided, since the lowest states are too close to rank with confidence. The spins lie 7.3 Å or more apart and hardly couple, so they would be paramagnetic at all but the lowest temperatures."]}, "run_times": {"this_property": ["HSE06 single point with band energies (70 atoms, 12 k-points, bands at 6 k-points, spin-polarised): 83 s on 32 vCPUs (AMD EPYC)."]}}